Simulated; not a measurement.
{"formula": "NaLaCr2O8", "space_group": "I-4m2", "property": "band gap", "method": {"name": "HSE06, without phonons or spin–orbit coupling, but for the values that name the coupling", "program": "dft", "known_error": "We have no test on chromates, and in our tests on 35 oxides of other early transition metals with wide gaps, HSE06 lay 1.0 eV above the measured edge of absorption on average."}, "notes": ["The chromate ion also absorbs light below this gap, by an excitation within the ion, so the gap is no edge of absorption."], "values": {"band_gap_eV": 3.7, "gap_type": "direct", "valence_top_at": "Γ", "conduction_bottom_at": "Γ", "least_direct_gap_eV": 3.7, "band_gap_with_spin_orbit_eV": 3.7}, "structure": {"cell": {"a": 7.375, "c": 6.416}, "sites": [["Na", "2a", 0, 0, 0], ["La", "2c", 0, 0.5, 0.25], ["Cr", "2b", 0, 0, 0.5], ["Cr", "2d", 0, 0.5, 0.75], ["O", "8i", 0.1785, 0, 0.6519], ["O", "8i", 0.3253, 0, 0.0914]], "relaxed_in": "r²SCAN", "starting_structure": "a calculated one from the Alexandria database"}, "ground_state": {"method": "r²SCAN", "program": "dft", "energy_above_hull_meV_per_atom": 0, "band_gap_eV": 2.62, "magnetic_order": "none"}, "notes_on_the_results": {"notes": ["Spin–orbit coupling doesn't change the gap in r²SCAN on this structure, and so is taken not to change HSE06's."]}, "run_times": {"this_property": ["HSE06 single point with band energies (12 atoms, 45 k-points, bands at 4 k-points): 16 s on 16 vCPUs (AMD EPYC).", "r²SCAN+SOC single point with band energies (12 atoms, 45 k-points, with a search for the band edges over many further k-points): 20 s on 16 vCPUs (AMD EPYC).", "Together these used 9.6 vCPU-minutes.", "Of these, the runs added for a study of the band edges with spin–orbit coupling (methods run: r²SCAN+SOC) used 5.3 vCPU-minutes.", "A calculation may also rest on runs that weren't added for it."]}}